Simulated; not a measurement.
{"material": "amorphous SiO₂/largely crystalline HfO₂ with an oxide layer of 75% Li and 25% Ta", "family": "dipole layers between amorphous silica and largely crystalline hafnia", "design": {"dopant": "Ta", "codopant": "Li", "share": 75}, "added_cations_1e14_per_cm2": {"Li": 5.44, "Ta": 1.81}, "method": "Learned potentials made this structure. NEP89 quenched the two films, and PET-MAD relaxed them, and then, with every mass set to 25 u, melted the middle of the stack at 5000 K, held it at 3200 K for 4.5 ps, cooled it to 1400 K in 9 ps and then to 100 K, and relaxed it. r²SCAN at 500 eV (PAW, Γ point, dipole correction) then relaxed it for up to 12 steps, towards 0.12 eV/Å. Atoms tagged 0 stayed where the potentials put them, and those tagged 2 moved as one body. The undoped stacks' and crystalline oxides' values were calculated beforehand in the DFT code, with the same PAW files. A threshold shift is the vacuum step of a blank, which is the same stack with a layer of HfO₂, less this stack's.", "check_against_measurements": "This method missed its check: for six elements, differences between mean shifts were 0.32 V off, where 0.25 was allowed and predicting no change gives 0.44. That supports a large change's direction, and not its size. The other quantities are unchecked. No measured shift was compared for Li.", "limits": "There is no silicon channel, gate metal or fixed charge, and the layer was put at the interface by hand. The potentials have no explicit long-range electrostatics. PET-MAD's energies favour large dipoles more than r²SCAN's do, so it probably exaggerates differences between layers. The slab's free faces can set its gap. The melt's height is fixed by an assumed volume for each oxide, which the added thickness mostly repeats.", "note": "This is one small glass. Its step scatters from glass to glass by 0.6 to 1.2 V, depending on the layer, so only the mean of many is a prediction. A state's shares are as the DFT code divides it among the atoms, and another division would give other shares.", "zero_of_the_shifts": "The blank only adds HfO₂ to HfO₂, which should shift nothing, yet its vacuum step lies 0.26 ± 0.05 V from that of the stack with no layer, for an unknown cause. So the zero of these shifts is unsure by about that much, and those from the blank were mostly more negative than the measured ones.", "threshold_shift_of_all_cells_V": {"mean": -0.899, "standard_error": 0.077, "cells": 127, "mean_from_the_stack_with_no_layer": -0.644}, "r2SCAN": {"vacuum_step_hafnia_less_silica_eV": -0.564, "slab_gap_eV": 3.816, "highest_filled_state_shares": {"O": 0.95, "Si": 0.0, "Hf": 0.05, "Li": 0.0, "Ta": 0.0}, "lowest_empty_state_shares": {"O": 0.38, "Si": 0.01, "Hf": 0.11, "Li": 0.0, "Ta": 0.5}, "threshold_shift_V": -0.981, "largest_force_left_eV_per_angstrom": 0.062, "dopants": {"Li": {"effective_coordination_number": 2.91, "oxygen_bond_angstrom": 1.989, "share_of_its_oxygens_on_Si": 0.72, "share_of_its_oxygens_on_Hf": 0.44}, "Ta": {"effective_coordination_number": 5.08, "oxygen_bond_angstrom": 1.935, "share_of_its_oxygens_on_Si": 0.18, "share_of_its_oxygens_on_Hf": 0.82}}, "Si_O_Si_bridges": 41, "oxygens_on_one_Si": 14, "O_O_bonds": 0}, "structure_from_the_learned_potentials": {"cell_angstrom": [10.5, 10.5, 28.0], "elements": "O Si Si Si O O O Si O O O O O O O Si O O Si Si O O Si O O Si O O Si O Si O Si O Si O O O Si O O O O O Si Si O O O Si O O O O Si O O Si O O O O O Si O Si O Si Si Si O O O O O Hf O Hf O O Hf Hf Hf Hf Hf O O O Hf O O O O Hf O Hf O O O O O O O O O O O O O Hf O Hf Hf O Hf Hf O O O O Hf Hf O O O Hf O O Hf O Hf Hf Hf O O O Hf O O O O Hf O O O Li O Ta O O Ta O Li O Li Li O Li O Li", "tags": "1110101001101010110001001000111010000111111011110110101010000101001110101111211111112121212222212212122212221221222111112111222111222211221221211111111111111111", "positions_angstrom": [[2.779, 7.397, 14.307], [7.739, 9.708, 10.016], [2.574, 6.136, 15.307], [6.634, 8.382, 7.407], [9.302, 9.365, 9.673], [3.826, 2.789, 8.722], [9.104, 7.081, 10.803], [9.465, 2.589, 8.175], [0.504, 2.255, 7.711], [0.501, 3.408, 14.409], [2.864, 9.185, 12.454], [0.215, 10.23, 7.668], [5.611, 1.207, 12.287], [9.564, 5.928, 5.987], [7.269, 0.745, 10.174], [0.152, 10.073, 6.033], [1.823, 3.228, 10.491], [6.235, 6.021, 10.95], [8.408, 1.641, 5.738], [4.251, 2.934, 7.182], [5.741, 6.997, 7.409], [7.09, 3.162, 16.852], [5.97, 5.375, 7.33], [7.142, 5.053, 6.266], [2.59, 5.436, 9.405], [5.689, 0.572, 6.0], [8.088, 7.968, 6.864], [10.138, 7.206, 8.298], [0.615, 2.113, 10.687], [0.989, 5.815, 15.594], [5.998, 4.526, 10.324], [8.391, 1.663, 7.373], [3.104, 3.907, 9.775], [6.766, 9.087, 8.849], [2.854, 0.858, 6.046], [1.548, 0.157, 5.373], [4.211, 0.313, 5.33], [1.276, 0.793, 9.899], [10.046, 7.873, 9.761], [7.595, 7.005, 13.019], [6.785, 3.229, 10.862], [8.145, 1.593, 12.473], [3.665, 7.944, 9.827], [4.683, 4.481, 6.883], [3.38, 7.734, 12.829], [4.967, 1.465, 13.766], [4.776, 0.173, 14.8], [9.726, 2.454, 9.813], [3.076, 2.492, 6.121], [6.192, 6.383, 12.574], [2.724, 6.536, 11.852], [6.43, 4.784, 8.765], [1.116, 7.774, 10.252], [9.149, 4.119, 7.778], [4.861, 10.405, 16.427], [2.651, 0.53, 7.656], [4.99, 7.466, 12.75], [9.586, 7.378, 6.764], [9.504, 0.503, 5.339], [8.792, 3.213, 5.339], [6.974, 1.133, 5.149], [4.408, 4.205, 10.737], [6.045, 9.573, 6.494], [6.94, 1.709, 11.456], [5.433, 1.809, 7.036], [8.686, 4.574, 6.284], [7.329, 8.902, 11.358], [8.529, 7.983, 12.105], [2.561, 6.889, 10.225], [1.196, 0.878, 8.29], [0.39, 1.797, 12.215], [10.424, 8.464, 5.867], [8.385, 2.703, 19.104], [8.406, 5.865, 15.436], [1.643, 2.302, 19.127], [8.479, 6.714, 17.326], [10.232, 1.183, 21.036], [3.191, 3.831, 18.74], [5.061, 10.258, 19.238], [8.516, 7.86, 19.221], [2.371, 2.975, 14.805], [8.22, 1.438, 17.145], [10.306, 8.945, 18.723], [6.785, 9.328, 18.71], [6.732, 4.962, 22.424], [6.976, 5.719, 18.266], [4.983, 8.914, 22.789], [4.943, 2.643, 19.215], [4.983, 7.546, 21.318], [5.678, 2.63, 14.584], [3.228, 3.711, 20.838], [6.732, 6.429, 21.03], [10.235, 3.711, 20.841], [10.231, 4.96, 22.427], [3.23, 1.182, 21.033], [6.748, 4.27, 15.017], [4.979, 3.664, 22.789], [1.484, 8.91, 22.79], [8.586, 10.355, 18.403], [10.231, 6.43, 21.034], [2.645, 3.056, 16.815], [1.484, 3.664, 22.801], [1.481, 0.853, 22.851], [8.482, 0.857, 22.85], [1.408, 10.212, 18.224], [8.478, 6.108, 22.848], [6.739, 3.709, 20.841], [4.983, 0.855, 22.843], [4.861, 7.735, 19.175], [4.982, 2.296, 21.317], [6.739, 8.959, 20.835], [9.524, 1.951, 13.769], [1.481, 7.545, 21.316], [1.481, 6.107, 22.848], [8.482, 7.547, 21.316], [10.367, 3.676, 18.743], [1.513, 4.872, 18.814], [9.547, 5.07, 17.758], [5.674, 5.674, 15.778], [1.526, 7.893, 19.213], [10.232, 10.207, 22.421], [3.476, 9.284, 18.753], [6.356, 0.297, 17.009], [10.323, 2.105, 17.338], [3.234, 6.431, 21.034], [6.734, 10.21, 22.42], [10.234, 8.96, 20.834], [3.41, 1.914, 13.481], [6.524, 3.852, 18.718], [8.865, 1.02, 15.362], [1.481, 2.298, 21.325], [8.484, 2.3, 21.323], [3.231, 10.207, 22.42], [8.487, 3.665, 22.799], [1.54, 1.099, 15.401], [6.856, 8.028, 17.176], [3.231, 4.959, 22.425], [6.736, 1.181, 21.03], [8.589, 3.709, 14.147], [4.984, 6.107, 22.851], [8.485, 8.914, 22.791], [5.177, 6.72, 17.348], [3.231, 8.959, 20.833], [3.165, 6.451, 16.757], [9.697, 8.79, 12.752], [2.534, 10.49, 13.772], [3.11, 4.811, 14.475], [9.981, 5.152, 14.577], [10.317, 5.948, 13.059], [10.134, 7.856, 17.147], [1.649, 1.328, 17.277], [4.698, 5.004, 18.392], [1.344, 6.485, 17.805], [3.576, 0.608, 17.219], [2.597, 9.51, 10.617], [5.462, 7.93, 10.228], [4.421, 8.867, 16.856], [4.043, 4.695, 12.763], [5.9, 4.96, 13.234], [0.618, 7.63, 12.599]]}, "structure_after_r2SCAN": {"cell_angstrom": [10.5, 10.5, 28.0], "elements": "O Si Si Si O O O Si O O O O O O O Si O O Si Si O O Si O O Si O O Si O Si O Si O Si O O O Si O O O O O Si Si O O O Si O O O O Si O O Si O O O O O Si O Si O Si Si Si O O O O O Hf O Hf O O Hf Hf Hf Hf Hf O O O Hf O O O O Hf O Hf O O O O O O O O O O O O O Hf O Hf Hf O Hf Hf O O O O Hf Hf O O O Hf O O Hf O Hf Hf Hf O O O Hf O O O O Hf O O O Li O Ta O O Ta O Li O Li Li O Li O Li", "tags": "1110101001101010110001001000111010000111111011110110101010000101001110101111211111112121212222212212122212221221222111112111222111222211221221211111111111111111", "positions_angstrom": [[2.737, 7.283, 14.292], [7.773, 9.657, 10.018], [2.731, 6.035, 15.338], [6.634, 8.382, 7.407], [9.34, 9.328, 9.69], [3.826, 2.789, 8.722], [9.243, 7.069, 10.868], [9.465, 2.589, 8.175], [0.504, 2.255, 7.711], [0.657, 3.355, 14.337], [2.917, 9.102, 12.511], [0.215, 10.23, 7.668], [5.723, 1.165, 12.314], [9.564, 5.928, 5.987], [7.332, 0.697, 10.193], [0.152, 10.073, 6.033], [1.838, 3.247, 10.479], [6.281, 5.983, 10.982], [8.408, 1.641, 5.738], [4.251, 2.934, 7.182], [5.741, 6.997, 7.409], [7.35, 3.12, 16.862], [5.97, 5.375, 7.33], [7.142, 5.053, 6.266], [2.672, 5.437, 9.367], [5.689, 0.572, 6.0], [8.088, 7.968, 6.864], [10.138, 7.206, 8.298], [0.646, 2.117, 10.667], [1.185, 5.598, 15.709], [6.034, 4.5, 10.33], [8.391, 1.663, 7.373], [3.136, 3.911, 9.779], [6.766, 9.087, 8.849], [2.854, 0.858, 6.046], [1.548, 0.157, 5.373], [4.211, 0.313, 5.33], [1.3, 0.801, 9.889], [10.13, 7.857, 9.775], [7.67, 6.951, 13.032], [6.826, 3.189, 10.824], [8.234, 1.619, 12.458], [3.77, 7.937, 9.848], [4.683, 4.481, 6.883], [3.414, 7.624, 12.84], [5.148, 1.429, 13.82], [4.98, 0.129, 14.838], [9.742, 2.453, 9.812], [3.076, 2.492, 6.121], [6.263, 6.304, 12.62], [2.807, 6.48, 11.801], [6.43, 4.784, 8.765], [1.224, 7.792, 10.151], [9.149, 4.119, 7.778], [5.09, 10.343, 16.47], [2.651, 0.53, 7.656], [5.032, 7.349, 12.85], [9.586, 7.378, 6.764], [9.504, 0.503, 5.339], [8.792, 3.213, 5.339], [6.974, 1.133, 5.149], [4.449, 4.165, 10.745], [6.045, 9.573, 6.494], [7.02, 1.689, 11.453], [5.433, 1.809, 7.036], [8.686, 4.574, 6.284], [7.362, 8.805, 11.332], [8.592, 7.959, 12.135], [2.642, 6.885, 10.203], [1.196, 0.878, 8.29], [0.471, 1.747, 12.189], [10.424, 8.464, 5.867], [8.615, 2.576, 19.122], [8.646, 5.758, 15.543], [1.897, 2.165, 19.152], [8.693, 6.638, 17.414], [10.485, 1.073, 21.067], [3.448, 3.686, 18.761], [5.297, 10.138, 19.262], [8.76, 7.774, 19.255], [2.501, 2.919, 14.849], [8.455, 1.373, 17.179], [10.555, 8.841, 18.747], [7.04, 9.254, 18.745], [6.985, 4.852, 22.455], [7.139, 5.667, 18.324], [5.236, 8.804, 22.82], [5.211, 2.553, 19.255], [5.236, 7.436, 21.349], [5.894, 2.578, 14.622], [3.481, 3.601, 20.869], [6.985, 6.32, 21.061], [10.488, 3.601, 20.872], [10.484, 4.85, 22.458], [3.483, 1.072, 21.064], [6.966, 4.222, 15.045], [5.232, 3.554, 22.82], [1.738, 8.8, 22.821], [8.848, 10.26, 18.403], [10.484, 6.32, 21.065], [2.843, 2.966, 16.83], [1.737, 3.554, 22.832], [1.734, 0.743, 22.882], [8.735, 0.747, 22.881], [1.626, 10.096, 18.21], [8.731, 5.998, 22.879], [6.992, 3.599, 20.872], [5.236, 0.745, 22.874], [5.058, 7.602, 19.189], [5.235, 2.186, 21.348], [6.992, 8.849, 20.866], [9.634, 1.948, 13.732], [1.734, 7.435, 21.346], [1.734, 5.997, 22.879], [8.736, 7.437, 21.347], [10.615, 3.578, 18.789], [1.776, 4.743, 18.832], [9.712, 5.014, 17.974], [5.953, 5.705, 15.722], [1.778, 7.796, 19.24], [10.485, 10.097, 22.452], [3.704, 9.164, 18.79], [6.591, 0.232, 17.036], [10.558, 2.043, 17.354], [3.487, 6.321, 21.065], [6.987, 10.1, 22.451], [10.487, 8.85, 20.865], [3.594, 1.902, 13.537], [6.77, 3.774, 18.74], [9.047, 1.04, 15.358], [1.734, 2.188, 21.356], [8.737, 2.19, 21.354], [3.484, 10.097, 22.451], [8.74, 3.555, 22.83], [1.75, 1.017, 15.414], [7.091, 7.961, 17.221], [3.484, 4.849, 22.456], [6.988, 1.071, 21.061], [8.756, 3.745, 14.047], [5.237, 5.997, 22.882], [8.738, 8.804, 22.822], [5.396, 6.646, 17.341], [3.484, 8.849, 20.864], [3.372, 6.431, 16.742], [9.649, 8.873, 12.829], [2.731, 10.482, 13.805], [3.316, 4.732, 14.516], [10.175, 5.115, 14.591], [10.518, 6.138, 13.216], [10.371, 7.749, 17.172], [1.878, 1.225, 17.298], [4.92, 4.82, 18.216], [1.593, 6.381, 17.866], [3.806, 0.544, 17.259], [2.697, 9.451, 10.652], [5.559, 7.881, 10.292], [4.661, 8.8, 16.869], [4.244, 4.439, 12.833], [6.056, 4.849, 13.241], [0.663, 7.957, 13.19]]}, "run_times": ["melt and quench of 2 cells with the learned potential PET-MAD, 64 runs (160 atoms): 2,686 to 5,239 s each on 4 vCPUs (AMD EPYC, Intel Xeon).", "r²SCAN relaxation, 127 runs (160 atoms): 99 to 911 s each on 16 vCPUs (AMD EPYC, Intel Xeon).", "HSE06 single point, 3 runs (160 atoms): 622 to 738 s each on 16 vCPUs (Intel Xeon)."]}